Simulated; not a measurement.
{"formula": "CaPtAl3", "space_group": "Pnma", "property": "electric field gradients and quadrupole couplings", "method": {"name": "r²SCAN", "program": "dft", "known_error": "These runs use's own PAW data, which differ from the ground state's."}, "notes": ["The gradients are for atoms at rest. Vzz is the tensor's principal value of largest size. A coupling is the size of eQVzz/h, for the isotope's tabulated quadrupole moment Q (Stone, IAEA, INDC(NDS)-0833, 2021). A site's number counts its element's sites in the structure's order.", "Spin–orbit coupling is left out, which can move the gradients at and beside Pt. In our tests it moved some heavy elements' by next to nothing, and Bi's in Bi₂Se₃ by over half.", "We haven't compared a gradient at Pt with measurement, so the known error doesn't cover it."], "caution": "Some of these results are doubtful; see the notes after them.", "structure": {"cell": {"a": 8.337, "b": 4.174, "c": 11.108}, "sites": [["Ca", "4c", 0.1847, 0.25, 0.0076], ["Pt", "4c", 0.1158, 0.25, 0.3602], ["Al", "4c", 0.0553, 0.25, 0.5857], ["Al", "4c", 0.3482, 0.25, 0.7218], ["Al", "4c", 0.3918, 0.25, 0.2812]], "relaxed_in": "r²SCAN", "starting_structure": "a guess, made by putting other elements into a known structure and scaling its cell"}, "values": {"sites": {"Ca": {"Vzz_1e21_V_per_m2": 2.16, "asymmetry": 0.46, "isotope": "43Ca", "quadrupole_coupling_size_MHz": 2.14, "highest_NQR_line_MHz": 0.448}, "Pt": {"Vzz_1e21_V_per_m2": -6.75, "asymmetry": 0.87, "Vzz_axis": "along b"}, "Al1": {"Vzz_1e21_V_per_m2": 1.25, "asymmetry": 0.97, "isotope": "27Al", "quadrupole_coupling_size_MHz": 4.42, "highest_NQR_line_MHz": 1.17}, "Al2": {"Vzz_1e21_V_per_m2": 1.76, "asymmetry": 0.5, "isotope": "27Al", "quadrupole_coupling_size_MHz": 6.24, "highest_NQR_line_MHz": 1.79}, "Al3": {"Vzz_1e21_V_per_m2": -5.47, "asymmetry": 0.05, "isotope": "27Al", "quadrupole_coupling_size_MHz": 19.4, "highest_NQR_line_MHz": 5.81}}}, "ground_state": {"method": "r²SCAN", "program": "dft", "energy_above_hull_meV_per_atom": 68, "magnetic_order": "none"}, "notes_on_the_results": {"notes": ["At Pt, a coarser mesh of k-points changes the gradient by 5%.", "By Löwdin's projections in the DFT code, Pt's d orbitals hold 9.02 electrons, and dxy + dx²−y² − (dxz + dyz)/2 − dz² is −0.02, with z along the axis of Vzz. These counts move charge from anions to cations, so they compare only between sites with like neighbours, and to about 0.03 electron. A positive imbalance makes Vzz more positive, but uneven p orbitals, which aren't counted, often outweigh it.", "The gradient at Pt is what is left of large parts that cancel.", "At Ca, Al1, Al2 and Al3, a coarser mesh of k-points may change the gradient by up to a quarter, or by 0.04 × 10²¹ V/m² where it is small.", "Where the asymmetry is near 1, Vzz's sign and axis say little."]}, "run_times": {"this_property": ["r²SCAN single point with electric field gradients (20 atoms, 520 k-points): 2.3 min on 4 vCPUs (Intel Xeon).", "r²SCAN single point with electric field gradients on a coarser k-mesh as a check (20 atoms, 240 k-points): 60 s on 4 vCPUs (Intel Xeon).", "r²SCAN single point (20 atoms, 240 k-points): 20 s on 16 vCPUs (Intel Xeon).", "Together these used 19 vCPU-minutes."]}}